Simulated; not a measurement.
{"formula": "SrSnO3", "space_group": "Imma", "property": "core-level shift in X-ray photoemission", "of": {"line": "Sn 3d", "reference": "white tin, in space group 141"}, "method": {"name": "r²SCAN without spin–orbit coupling, with a core electron taken out of one atom in a supercell of 80 atoms, and the valence electrons relaxed (ΔSCF). Our own script subtracts the reference crystal's result", "program": "VASP 6.6.1, with our DFT code and pydefect 0.10.1 for a charged supercell's images", "known_error": "In our tests on 16 lines of oxides with a gap, 11 shifts were 0.4 to 1.5 eV above the measured ones, by 1.1 on average, and the others, which were Ti's and those of the narrow-gap Bi₂O₂Se, were up to 0.8 below them."}, "notes": ["The hole leaves the supercell charged. The screening part includes a correction of +0.51 eV for its periodic images, with the electrons' permittivity of 3.9 to 4.0 that our DFT code gives in r²SCAN.", "Counted from the valence band's top, as the known error's measurements of such crystals are too, a shift tells as much of that top as of the atom's charge. Counted from the Fermi level, as most spectra are, the line would lie higher by up to that top's real distance from the conduction band. The top is r²SCAN's, whose error differs between kinds of state, so a small shift between two crystals with unlike tops may be the functional's.", "A positive shift is a higher binding energy than the reference's. The initial-state part is from the level's depth in the ground state, and the screening part is positive where the hole is screened less well than in the reference. Satellites, vibrations and surfaces are left out.", "The level's depth is from the crystal's own cell, and the screening part from two runs of the supercell with the same settings, with the hole and without. There the hole's atom is a species of its own, and the others may have softer PAW files.", "The reference was calculated at its measured structure.", "The remaining notes are on the crystal's structure and ground state.", "The gap in r²SCAN is typically 20 to 30% too narrow, by our tests."], "structure": {"cell": {"a": 5.717, "b": 8.051, "c": 5.763}, "sites": [["Sr", "4e", 0, 0.25, 0.4927], ["Sn", "4a", 0, 0, 0], ["O", "4e", 0, 0.25, 0.9268], ["O", "8g", 0.25, 0.0402, 0.25]], "relaxed_in": "r²SCAN", "starting_structure": "a calculated one from the Materials Project"}, "values": {"binding_energy_from_the_valence_band_top_eV": 484.28, "binding_energy_shift_eV": -0.62, "initial_state_part_eV": -2.4, "screening_part_eV": 1.78, "counted_from": "the valence band's top", "reference_counted_from": "the Fermi level"}, "ground_state": {"method": "r²SCAN", "program": "our DFT code", "energy_above_hull_meV_per_atom": 0, "magnetic_order": "none"}, "run_times": {"this_property": ["Our DFT code, r²SCAN DFPT permittivity and Born charges with their ground state (10 atoms, 5×5×5 k-mesh, 5×5×5 k-mesh for the density and further k-points of its own for the field's response): 13 s on 16 vCPUs (AMD EPYC).", "pydefect, image-charge correction: 2 s on 4 vCPUs (Intel Xeon).", "Its runs, timed or not, include those on its reference."]}}